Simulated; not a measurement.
{"formula": "CoNi2Cu", "space_group": "P4/mmm", "property": "electric field gradients and quadrupole couplings", "method": {"name": "r²SCAN", "program": "our DFT code", "known_error": "In our tests on 74 crystals, none a known magnet or with a U, 83 quadrupole couplings lay typically 10% from the measured ones, but small ones can be far off, and in four salts with nearly degenerate d orbitals Fe's Mössbauer splittings were mostly 1.6 to 3 times too large."}, "notes": ["The gradients are for atoms at rest. Vzz is the tensor's principal value of largest size. A coupling is the size of eQVzz/h, for the isotope's tabulated quadrupole moment Q (Stone, IAEA, INDC(NDS)-0833, 2021).", "The gradient at Ni is less sure than the known error says. In our repeats of gradients over 0.3 × 10²¹ V/m² that passed our other checks, our DFT code's and VASP's sizes differed by over a quarter at 17 of 48 sites of Ni and 12 of 44 of Ir, against 4% of all others.", "The gradients are those of the magnetic state, whose order, uneven filling of the orbitals or slight distortion can give a site a gradient or an asymmetry that the structure's symmetry forbids. Where it makes a site's atoms differ, the largest is given. An NQR line leaves out the hyperfine field of that order, which would split it.", "The remaining notes are on the crystal's structure and ground state.", "r²SCAN puts the magnetic metals Cr, Fe and Co too low in energy beside many of their compounds, so one that has been made can seem unstable, most of all where that element is among its competing phases.", "r²SCAN can give a metal moments that are too large, or that the real one lacks, and can choose the wrong order."], "caution": "Some of these results are doubtful; see the notes after them.", "structure": {"cell": {"a": 2.483, "c": 6.981}, "sites": [["Co", "1a", 0, 0, 0], ["Ni", "2h", 0.5, 0.5, 0.2433], ["Cu", "1b", 0, 0, 0.5]], "relaxed_in": "r²SCAN", "starting_structure": "a calculated one from the Alexandria database"}, "values": {"sites": {"Co": {"Vzz_1e21_V_per_m2": 0.54, "asymmetry": 0.0, "isotope": "59Co", "quadrupole_coupling_size_MHz": 5.48, "highest_NQR_line_MHz": 1.17}, "Ni": {"Vzz_1e21_V_per_m2": 0.18, "asymmetry": 0.0, "isotope": "61Ni", "quadrupole_coupling_size_MHz": 0.691, "highest_NQR_line_MHz": 0.346}, "Cu": {"Vzz_1e21_V_per_m2": 0.48, "asymmetry": 0.0, "Vzz_axis": "along c", "isotope": "63Cu", "quadrupole_coupling_size_MHz": 2.53, "highest_NQR_line_MHz": 1.27}}}, "ground_state": {"method": "r²SCAN", "program": "our DFT code", "energy_above_hull_meV_per_atom": 35, "magnetic_order": "ferromagnetic"}, "notes_on_the_results": {"notes": ["By Löwdin's projections, Cu's d orbitals hold 9.76 electrons, and dxy + dx²−y² − (dxz + dyz)/2 − dz² is +0.02, with z along the axis of Vzz. These counts move charge from anions to cations, so they compare only between sites with like neighbours, and to about 0.03 electron. A positive imbalance makes Vzz more positive, but uneven p orbitals, which aren't counted, often outweigh it.", "At Co and Ni, a coarser mesh of k-points may change the gradient by up to a quarter, or by 0.04 × 10²¹ V/m² where it is small."]}, "run_times": {"this_property": ["Our DFT code, r²SCAN single point with electric field gradients, 2 runs (4 atoms, spin-polarised): 34 s (9,216 k-points) and 2.5 min (22,528 k-points) on 16 vCPUs.", "Our DFT code, r²SCAN single point (4 atoms, 5,776 k-points, spin-polarised): 2.2 min on 4 vCPUs (AMD EPYC).", "Together these used 58 vCPU-minutes."]}}